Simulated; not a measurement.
{"material": "amorphous SiO₂/largely crystalline HfO₂ with an oxide layer of Th, at 3.6×10¹⁴ cations/cm²", "family": "thinner and thicker dipole layers between amorphous silica and largely crystalline hafnia", "design": {"dopant": "Th", "codopant": null, "share": 50, "cations": 4}, "added_cations_1e14_per_cm2": {"Th": 3.63}, "method": "Learned potentials made this structure. NEP89 quenched the two films, and PET-MAD relaxed them, and then, with every mass set to 25 u, melted the middle of the stack at 5000 K, held it at 3200 K for 4.5 ps, cooled it to 1400 K in 9 ps and then to 100 K, and relaxed it. r²SCAN at 500 eV (PAW, Γ point, dipole correction) then relaxed it for up to 12 steps, towards 0.12 eV/Å. Atoms tagged 0 stayed where the potentials put them, and those tagged 2 moved as one body. The undoped stacks' and crystalline oxides' values were calculated beforehand in the DFT code, with the same PAW files. A threshold shift is the vacuum step of a blank, which is the same stack with a layer of HfO₂, less this stack's. The blank's layer has as many cations as this one. What HSE06 adds to the blank is taken from a blank with eight. No cell was tested for whether bonds still join the silica to the hafnia.", "check_against_measurements": "At this dose the method failed its check. With La, Al and Y, mean shifts from the blank were 0.165 V off, where predicting no shift gives 0.166, though the three came out in the measured order. From the stack with no layer, which wasn't the check's zero, they were 0.05 V off. The measured values were interpolated or scaled from other doses, and the other elements and quantities are unchecked at this one. No measured shift was compared for Th.", "limits": "There is no silicon channel, gate metal or fixed charge, and the layer was put at the interface by hand. The potentials have no explicit long-range electrostatics. PET-MAD's energies favour large dipoles more than r²SCAN's do, so it probably exaggerates differences between layers. The slab's free faces can set its gap. The melt's height is fixed by an assumed volume for each oxide, which the added thickness mostly repeats.", "note": "This is one small glass. Its step scatters from glass to glass by 0.6 to 1.2 V, depending on the layer, so only the mean of many is a prediction. A state's shares are as the DFT code divides it among the atoms, and another division would give other shares.", "zero_of_the_shifts": "The blank only adds HfO₂ to HfO₂, which should shift nothing, yet its vacuum step lies 0.21 ± 0.05 V from that of the stack with no layer, for an unknown cause. So the zero of these shifts is unsure by about that much, and those from the blank were mostly more negative than the measured ones.", "threshold_shift_of_all_cells_V": {"mean": -0.391, "standard_error": 0.071, "cells": 128, "mean_from_the_stack_with_no_layer": -0.178}, "r2SCAN": {"vacuum_step_hafnia_less_silica_eV": -1.688, "slab_gap_eV": 3.928, "highest_filled_state_shares": {"Si": 0.04, "O": 0.95, "Hf": 0.0, "Th": 0.01}, "lowest_empty_state_shares": {"Si": 0.0, "O": 0.39, "Hf": 0.6, "Th": 0.0}, "threshold_shift_V": 0.11, "largest_force_left_eV_per_angstrom": 0.096, "dopants": {"Th": {"effective_coordination_number": 5.88, "oxygen_bond_angstrom": 2.352, "share_of_its_oxygens_on_Si": 0.5, "share_of_its_oxygens_on_Hf": 0.58}}, "Si_O_Si_bridges": 39, "oxygens_on_one_Si": 18, "O_O_bonds": 0}, "structure_from_the_learned_potentials": {"cell_angstrom": [10.5, 10.5, 28.0], "elements": "Si O O O O Si O Si O O O O O O O O Si O O O O Si Si O Si Si Si Si O O O O O O O O O Si O O O Si Si O O O Si O Si Si Si Si O O Si O O O O O O O Si Si O O Si Si O Si O O O O O O O Hf O O O O O O Hf Hf Hf Hf Hf Hf Hf O O Hf Hf Hf Hf Hf Hf Hf Hf Hf Hf O O O O O Hf O O O Hf O O Hf O O O O O O O O O O O O O Hf O O Hf O O O O O Hf O O O O O O O O O O Th O Th O Th Th O", "tags": "000001100110010111111111100010001000000110111110011101001001010011111110221112121112121112222121111112212212211121221112221222122211222211122112111111111111", "positions_angstrom": [[9.438, 1.567, 7.348], [3.667, 6.087, 7.508], [10.252, 8.343, 5.728], [7.912, 2.169, 7.501], [0.241, 3.894, 8.629], [0.909, 7.486, 11.969], [10.167, 10.144, 14.079], [0.986, 3.529, 7.256], [6.335, 0.138, 7.263], [8.13, 3.945, 9.399], [6.23, 8.013, 12.391], [3.45, 8.221, 9.031], [4.907, 9.695, 5.371], [1.454, 1.86, 10.914], [9.073, 8.654, 8.227], [2.71, 3.704, 12.095], [2.484, 5.116, 12.891], [8.78, 8.876, 12.503], [3.995, 5.6, 13.143], [3.537, 1.23, 12.625], [1.595, 8.74, 12.675], [7.763, 7.86, 11.852], [9.38, 10.394, 12.651], [1.922, 6.213, 11.8], [9.576, 4.687, 9.456], [6.342, 1.71, 7.618], [2.511, 9.424, 8.441], [1.383, 8.343, 5.931], [10.265, 6.719, 12.949], [2.467, 2.821, 7.378], [5.47, 8.047, 7.311], [5.261, 2.635, 6.802], [8.303, 1.053, 12.792], [9.355, 0.16, 6.568], [1.267, 4.969, 6.582], [10.402, 2.577, 6.492], [9.43, 6.233, 8.968], [3.481, 10.419, 5.783], [10.253, 1.352, 8.742], [1.696, 10.238, 9.545], [5.254, 6.656, 9.653], [2.72, 5.62, 6.261], [4.546, 0.891, 13.881], [9.975, 4.791, 11.041], [6.276, 1.887, 9.257], [7.358, 8.948, 14.575], [2.212, 2.187, 12.312], [7.583, 8.795, 5.982], [6.082, 9.27, 6.447], [6.791, 3.218, 10.042], [5.935, 8.558, 13.989], [9.352, 7.728, 9.505], [2.229, 6.995, 5.497], [10.123, 0.126, 11.204], [9.071, 9.065, 6.639], [2.196, 9.582, 5.212], [1.235, 2.029, 13.624], [1.453, 8.596, 7.537], [3.56, 4.339, 5.595], [7.928, 7.962, 10.275], [3.37, 10.364, 7.423], [0.114, 7.855, 10.553], [4.518, 7.212, 8.32], [3.714, 2.834, 6.281], [10.34, 6.953, 17.441], [7.596, 9.14, 17.16], [1.707, 2.221, 17.924], [9.426, 5.427, 12.415], [5.476, 4.14, 10.016], [0.577, 0.784, 10.069], [5.846, 1.82, 14.171], [3.457, 1.497, 5.352], [0.146, 9.888, 20.761], [3.651, 2.114, 20.969], [9.333, 4.225, 13.492], [3.753, 7.286, 17.984], [5.07, 0.451, 18.197], [7.149, 0.641, 22.35], [8.952, 2.371, 15.11], [7.145, 9.887, 20.763], [7.964, 6.217, 12.168], [5.351, 3.502, 19.049], [1.936, 5.623, 18.091], [5.397, 7.048, 22.781], [8.939, 2.402, 17.153], [3.649, 0.64, 22.348], [7.134, 4.453, 18.712], [7.145, 10.418, 18.571], [6.116, 5.629, 15.571], [1.898, 8.479, 21.246], [8.898, 3.232, 21.265], [8.896, 4.606, 22.735], [1.899, 1.791, 22.785], [0.137, 10.025, 18.673], [5.398, 8.478, 21.245], [10.451, 5.09, 18.479], [1.759, 7.525, 17.204], [7.59, 2.754, 13.56], [7.408, 7.455, 18.345], [3.946, 5.296, 18.401], [3.795, 9.371, 18.5], [7.147, 5.898, 22.36], [3.647, 5.898, 22.359], [5.744, 8.686, 19.09], [8.897, 7.047, 22.781], [5.396, 9.852, 22.712], [3.116, 2.826, 17.457], [1.896, 4.606, 22.734], [5.399, 3.23, 21.266], [5.915, 6.057, 18.564], [10.053, 4.253, 16.695], [1.249, 7.766, 15.26], [0.147, 5.897, 22.358], [7.642, 6.656, 16.427], [3.646, 4.638, 20.78], [0.148, 0.641, 22.349], [7.17, 1.396, 17.179], [4.874, 9.786, 13.777], [4.584, 4.78, 16.563], [0.147, 4.639, 20.779], [5.397, 4.606, 22.734], [7.148, 4.64, 20.779], [8.581, 5.933, 18.959], [0.148, 2.116, 20.97], [8.9, 9.851, 22.714], [1.896, 7.047, 22.779], [1.786, 8.638, 19.062], [3.648, 7.362, 20.964], [0.147, 7.361, 20.962], [8.898, 8.477, 21.246], [8.85, 8.75, 19.212], [9.133, 0.831, 18.536], [1.9, 3.23, 21.265], [8.899, 1.79, 22.787], [7.147, 7.361, 20.963], [7.15, 2.116, 20.971], [3.668, 1.059, 15.231], [7.105, 3.232, 11.65], [0.278, 3.387, 14.883], [5.401, 1.79, 22.788], [1.899, 9.853, 22.714], [7.144, 3.866, 16.792], [8.9, 3.414, 19.008], [3.643, 9.886, 20.761], [6.56, 4.559, 14.015], [5.34, 7.301, 14.791], [1.553, 4.779, 14.18], [1.804, 0.733, 18.589], [2.927, 9.306, 16.699], [5.502, 5.581, 11.579], [0.161, 9.543, 16.748], [1.842, 9.826, 14.689], [1.224, 3.311, 19.019], [5.104, 2.29, 16.743], [9.233, 8.234, 15.558], [0.656, 2.045, 16.632]]}, "structure_after_r2SCAN": {"cell_angstrom": [10.5, 10.5, 28.0], "elements": "Si O O O O Si O Si O O O O O O O O Si O O O O Si Si O Si Si Si Si O O O O O O O O O Si O O O Si Si O O O Si O Si Si Si Si O O Si O O O O O O O Si Si O O Si Si O Si O O O O O O O Hf O O O O O O Hf Hf Hf Hf Hf Hf Hf O O Hf Hf Hf Hf Hf Hf Hf Hf Hf Hf O O O O O Hf O O O Hf O O Hf O O O O O O O O O O O O O Hf O O Hf O O O O O Hf O O O O O O O O O O Th O Th O Th Th O", "tags": "000001100110010111111111100010001000000110111110011101001001010011111110221112121112121112222121111112212212211121221112221222122211222211122112111111111111", "positions_angstrom": [[9.438, 1.567, 7.348], [3.667, 6.087, 7.508], [10.252, 8.343, 5.728], [7.912, 2.169, 7.501], [0.241, 3.894, 8.629], [0.753, 7.629, 11.945], [9.82, 10.311, 13.889], [0.986, 3.529, 7.256], [6.335, 0.138, 7.263], [8.102, 3.967, 9.333], [5.965, 8.065, 12.206], [3.45, 8.221, 9.031], [4.907, 9.695, 5.371], [1.316, 1.987, 10.791], [9.073, 8.654, 8.227], [2.492, 3.914, 11.994], [2.327, 5.268, 12.914], [8.485, 8.999, 12.306], [3.854, 5.624, 13.242], [3.344, 1.457, 12.412], [1.397, 8.944, 12.566], [7.497, 7.933, 11.674], [9.086, 10.527, 12.445], [1.829, 6.412, 11.85], [9.555, 4.688, 9.432], [6.342, 1.71, 7.618], [2.511, 9.424, 8.441], [1.383, 8.343, 5.931], [10.068, 6.859, 12.874], [2.467, 2.821, 7.378], [5.47, 8.047, 7.311], [5.261, 2.635, 6.802], [8.033, 1.22, 12.492], [9.355, 0.16, 6.568], [1.267, 4.969, 6.582], [10.402, 2.577, 6.492], [9.43, 6.233, 8.968], [3.481, 10.419, 5.783], [10.253, 1.352, 8.742], [1.7, 10.248, 9.556], [5.258, 6.684, 9.648], [2.72, 5.62, 6.261], [4.308, 1.038, 13.652], [9.883, 4.84, 11.036], [6.263, 1.889, 9.248], [7.019, 9.246, 14.303], [2.009, 2.388, 12.18], [7.583, 8.795, 5.982], [6.082, 9.27, 6.447], [6.702, 3.31, 9.909], [5.631, 8.733, 13.745], [9.262, 7.72, 9.481], [2.229, 6.995, 5.497], [10.018, 0.185, 11.123], [9.071, 9.065, 6.639], [2.196, 9.582, 5.212], [1.017, 2.193, 13.476], [1.453, 8.596, 7.537], [3.56, 4.339, 5.595], [7.777, 7.948, 10.117], [3.37, 10.364, 7.423], [-0.01, 7.94, 10.524], [4.518, 7.212, 8.32], [3.714, 2.834, 6.281], [9.905, 7.182, 17.217], [7.145, 9.37, 16.858], [1.304, 2.443, 17.746], [9.241, 5.56, 12.329], [5.367, 4.182, 9.766], [0.548, 0.787, 10.034], [5.598, 1.962, 13.969], [3.457, 1.497, 5.352], [-0.344, 10.158, 20.481], [3.16, 2.384, 20.689], [9.079, 4.385, 13.422], [3.285, 7.473, 17.764], [4.633, 0.663, 17.951], [6.659, 0.912, 22.07], [8.67, 2.446, 14.915], [6.655, 10.158, 20.482], [7.779, 6.321, 12.064], [4.89, 3.774, 18.78], [1.481, 5.792, 17.752], [4.907, 7.318, 22.5], [8.511, 2.612, 16.922], [3.158, 0.91, 22.068], [6.688, 4.693, 18.44], [6.723, 10.616, 18.297], [5.712, 5.79, 15.313], [1.407, 8.749, 20.965], [8.408, 3.502, 20.985], [8.406, 4.876, 22.454], [1.409, 2.062, 22.505], [-0.303, 10.238, 18.396], [4.908, 8.748, 20.965], [10.001, 5.325, 18.227], [1.331, 7.729, 16.963], [7.35, 2.876, 13.41], [6.96, 7.679, 17.986], [3.483, 5.461, 18.055], [3.368, 9.579, 18.261], [6.657, 6.168, 22.08], [3.157, 6.169, 22.079], [5.302, 8.885, 18.806], [8.407, 7.317, 22.5], [4.906, 10.123, 22.432], [2.703, 3.065, 17.271], [1.405, 4.876, 22.454], [4.908, 3.5, 20.986], [5.489, 6.264, 18.05], [9.642, 4.439, 16.466], [0.889, 7.971, 15.035], [-0.343, 6.168, 22.078], [7.283, 6.871, 16.074], [3.155, 4.908, 20.5], [-0.342, 0.912, 22.068], [6.739, 1.632, 16.953], [4.569, 9.943, 13.468], [4.132, 4.922, 16.235], [-0.344, 4.91, 20.498], [4.907, 4.877, 22.454], [6.658, 4.91, 20.499], [8.111, 6.175, 18.674], [-0.342, 2.387, 20.69], [8.41, 10.121, 22.433], [1.406, 7.318, 22.498], [1.326, 8.867, 18.809], [3.158, 7.632, 20.683], [-0.344, 7.631, 20.682], [8.408, 8.747, 20.965], [8.359, 9.011, 18.927], [8.71, 1.058, 18.269], [1.409, 3.501, 20.985], [8.408, 2.06, 22.507], [6.657, 7.631, 20.682], [6.659, 2.386, 20.691], [3.403, 1.2, 14.989], [6.901, 3.471, 11.531], [0.004, 3.538, 14.745], [4.91, 2.061, 22.507], [1.408, 10.123, 22.433], [6.732, 4.076, 16.526], [8.447, 3.658, 18.759], [3.153, 10.157, 20.48], [6.312, 4.701, 13.807], [5.02, 7.548, 14.625], [1.326, 4.91, 14.137], [1.363, 0.961, 18.412], [2.526, 9.533, 16.482], [5.311, 5.492, 11.498], [-0.222, 9.738, 16.491], [1.505, 10.084, 14.519], [0.793, 3.552, 18.803], [4.685, 2.485, 16.509], [8.87, 8.412, 15.255], [0.299, 2.24, 16.439]]}, "run_times": ["melt and quench of 2 cells with the learned potential PET-MAD, 64 runs (156 atoms): 2,173 to 4,870 s each on 4 vCPUs (AMD EPYC, Intel Xeon).", "r²SCAN relaxation, 128 runs (156 atoms): 116 to 802 s each on 16 vCPUs (AMD EPYC, Intel Xeon).", "HSE06 single point, 4 runs (156 atoms): 356 to 681 s each on 16 vCPUs (AMD EPYC, Intel Xeon)."]}